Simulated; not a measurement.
{"formula": "Ag4Al", "space_group": "P2_13", "property": "optical response and colour of a metal", "method": {"name": "r²SCAN", "program": "dft", "known_error": "In our tests on 21 metals, its reflectance near 633 nm missed the measured one by 4 percentage points in the median, but by 19 to 28 in copper, TiN and AuAl₂, and in an earlier test by 38 in VN."}, "notes": ["The spectrum is that of independent particles, without local fields or spin–orbit coupling. The free electrons' damping isn't calculated, but taken as 0.1 eV. The transitions between bands are smeared by 0.1 eV, and their lifetimes, which would smooth peaks and dips, are left out.", "A reflectance is a flat surface's at normal incidence, and the colour is that of its mirror reflection in daylight. They and ε are means over polarisations. The film is free-standing and has that mean ε, and the sunlight is AM1.5G. The sphere is far smaller than the wavelength, and a value for a range is a mean over photon energy.", "r²SCAN puts the filled d bands of Ag too high, so any transitions from them begin too low, in a true metal by some tenths of an eV.", "The lowest plasmon is taken as the first energy at which ε₁ rises through zero with an ε₂ under 2, or under 5 if that zero is sharp."], "caution": "The crystal's structure or ground state is in some doubt; see the notes after the results.", "structure": {"cell": {"a": 6.962}, "sites": [["Ag", "4a", 0.0643, 0.0643, 0.0643], ["Ag", "12b", 0.0421, 0.8705, 0.7001], ["Al", "4a", 0.6892, 0.6892, 0.6892]], "relaxed_in": "r²SCAN", "starting_structure": "a guess, made by putting other elements into another crystal's structure, and relaxing or resizing it with learned potentials"}, "values": {"unscreened_plasma_energy_of_free_electrons_eV": 3.65, "lowest_plasmon_eV": null, "interband_onset_eV": null, "reflectance_percent": {"450 nm": 72, "550 nm": 71, "633 nm": 70, "650 nm": 71}, "permittivity_at_633_nm": {"ε1": -15, "ε2": 23}, "interband_ε2": {"0.5 eV": 136, "0.75 eV": 66, "1 eV": 70, "1.25 eV": 40, "1.5 eV": 33, "2 eV": 22, "3 eV": 7.5, "5 eV": 3.6}, "plasmonic_quality_−ε1/ε2_at_633_nm": 0.66, "colour_CIELAB": {"L*": 87, "a*": -1, "b*": -1, "C*": 1}, "sunlight_absorbed_by_an_opaque_piece_percent": 28, "daylight_through_a_10_nm_film_percent": 19, "absorption_of_a_small_sphere_in_water_um2_per_um3": {"400 to 700 nm": 14, "700 to 1350 nm": 3.3}, "mean_interband_ε2_from_800_to_2500_nm": 63}, "ground_state": {"method": "r²SCAN", "program": "dft", "energy_above_hull_meV_per_atom": 0, "magnetic_order": "none"}, "notes_on_the_results": {"notes": ["The mean ε₁ first rises through zero at 0.37 eV, but with an ε₂ of 156 that is too damped to count as a plasmon. The mean ε has no plasmon up to 22 eV.", "The mean ε₂ of the transitions between bands is already over 1 at 0.3 eV, the lowest energy that is looked at, so no onset is given.", "The absorption of a small sphere of it in water has no strong, clear peak between 0.5 and 5 eV, but rises to 124 μm² per μm³ by 5 eV. The sphere's plasmon needs ε₁ near −3.5 and a small ε₂.", "The remaining notes are on the crystal's structure and ground state.", "Learned potentials relaxed some other structures of this formula and put them higher, and DFT didn't calculate them, so one may still be lower."]}, "run_times": {"this_property": ["r²SCAN single point with independent-particle optics (20 atoms, 250 k-points, 260 bands, k·p interpolation between the k-points): 5.7 min on 4 vCPUs (Intel Xeon)."]}}